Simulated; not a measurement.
{"formula": "Ga3AlN4", "space_group": "Cm", "property": "point defect", "of": {"defect": "Si on Ga's site", "site": ["Ga", "2a", 0, 0, 0]}, "method": {"name": "DD-RSH-CAM supercell at one k-point, with the atoms held where r²SCAN left them after a search in PBEsol, and corrected for its size", "program": "VASP 6.6.1, with our DFT code for the band gap and the permittivities, and pydefect 0.10.1 for the correction", "known_error": "Seventeen donors' levels were 0.19 eV from measured ones on average, but the six deeper than 0.1 eV were 0.4 off and the worst 1.7."}, "notes": ["A DX centre isn't ruled out, since the search has missed that deep state of charge −1 in other such donors. Only the nearest neighbours are listed, so longer bonds may be left out.", "A shallow level's depth isn't the hybrid's own, since the model takes its mass and permittivity from the study in r²SCAN.", "The remaining notes are on the crystal's structure and ground state.", "The gap in r²SCAN is typically 20 to 30% too narrow, by our tests."], "caution": "Some of these results are doubtful; see the notes after them.", "values": {"host_band_gap_eV": 4.26, "stable_charges": [1, 0], "further_charges_may_be_stable": true, "transition_levels": [{"charges": "+1/0", "above_valence_band_eV": 4.23, "below_conduction_band_eV": 0.04, "kind": "shallow donor"}]}, "structure": {"cell": {"a": 11.647, "b": 3.164, "c": 5.477, "beta": 118.05}, "sites": [["Ga", "2a", 0, 0, 0], ["Ga", "2a", 0.2487, 0, 0.5817], ["Ga", "2a", 0.498, 0, 0.4964], ["Al", "2a", 0.7482, 0, 0.0808], ["N", "2a", 0.1908, 0, 0.1837], ["N", "2a", 0.4379, 0, 0.7712], ["N", "2a", 0.6879, 0, 0.6937], ["N", "2a", 0.9332, 0, 0.2651]], "relaxed_in": "r²SCAN", "starting_structure": "an ordered model of a disordered alloy, made by putting other elements into a structure from the Materials Project or the Crystallography Open Database and relaxing it with the learned potential PET-OMat"}, "ground_state": {"method": "r²SCAN", "program": "our DFT code", "energy_above_hull_meV_per_atom": 4, "magnetic_order": "none"}, "notes_on_the_results": {"notes": ["Charges from +1 to −1 were calculated, in a supercell of 72 atoms whose images lie 9.5 Å apart. There, at one mean-value k-point, away from Γ, VASP relaxed ten defect structures with PBEsol, and then, with r²SCAN, the best at each charge that the defect held. A relaxation stops, often at its first step in the second functional, once it is predicted to gain under 4 meV more in the first or 8 meV in the second, and that gain is counted. One that runs out of steps may have up to 50 meV left. The size correction (after Kumagai and Oba) uses a static permittivity of 9.0 to 10.1 by axis. Of three sites it is on the one that is lowest at a charge of +1, by 0.00 and 0.12 eV in PBEsol. Its other charges were started only there, and on another site its levels may differ.", "VASP then ran DD-RSH-CAM on two of the defect's structures and on the perfect cell, with the atoms held. Those are the states that were stable in r²SCAN or might become so, and the hybrid hasn't tested any other charge. The valence-band top is the perfect cell's highest level, moved by r²SCAN's step from its k-point to the true top, and the gap of 4.3 eV is DD-RSH-CAM's by our DFT code. DD-RSH-CAM's share of exact exchange falls from 100% at short range to 20% at long range, which is the inverse of the crystal's electronic permittivity, and is half way between at 0.3 Å.", "As the Fermi level rises through the gap, the defect's charge goes from +1 to 0. (+1/0) is shallow: no deeper state of its electron was found, and a hydrogen-like model with a calculated band mass of 0.22 free-electron masses binds it by roughly 0.035 eV. No negative state was found to be stable in the gap.", "Counting from the valence-band top, the study from r²SCAN's energies, in HSE06's gap of 3.7 eV, has (+1/0) shallow, about 0.035 eV from the conduction-band bottom by a hydrogen-like model.", "At a charge of +1, it has 4 N at 1.77 Å, where Ga had 4 N at 1.93 to 1.96 Å.", "In DD-RSH-CAM some of the charge is in a band at a charge of 0, so that state is left out.", "These further numbers aren't settled. A state at a charge of 0 isn't counted, since some of the charge is in a band. If it is counted, then by DD-RSH-CAM's own states, at +1 and 0, (+1/0) lies 0.43 eV inside the conduction band. The energy of so spread an electron depends on the cell. At its one k-point, the perfect crystal's lowest empty level lies 1.08 eV above the conduction-band bottom, and the electron gains up to 0.38 eV by exchange with itself.", "Another form of this crystal is 1 meV per atom lower, so this one may be unstable to a distortion that this supercell can't hold."]}, "run_times": {"this_property": ["Our DFT code, r²SCAN DFPT permittivity and Born charges with their ground state (8 atoms, 200 k-points, further k-points of its own for the field's response): 10 s on 16 vCPUs (AMD EPYC).", "Our DFT code, RPA@r²SCAN dielectric matrix at one q-point with its ground state (8 atoms, 6 k-points, 799 empty bands, 150 eV screening cutoff): 14 s on 4 vCPUs (AMD EPYC).", "Our DFT code, DD-RSH-CAM single point (8 atoms, 135 k-points): 35 s on 16 vCPUs (AMD EPYC).", "Our DFT code, r²SCAN single point (8 atoms, 120 k-points): 7 s on 4 vCPUs (AMD EPYC).", "Our DFT code, HSE06 single point (8 atoms, 135 k-points): 28 s on 16 vCPUs (AMD EPYC).", "Our DFT code, r²SCAN single point with band energies (8 atoms, 243 k-points, bands at 4 k-points): 7 s on 4 vCPUs (AMD EPYC).", "Our DFT code, r²SCAN DFPT Γ-point phonons, permittivity and Born charges with their ground state (8 atoms, 200 k-points, further k-points of its own for the field's response): 19 s on 16 vCPUs (AMD EPYC).", "pydefect, finite-size charge corrections, 10 runs: 2 to 3 s each on 4 vCPUs, summing to 23 s.", "Its runs, timed or not, include those on the perfect crystal, and the semilocal search for the defect's structures."]}}